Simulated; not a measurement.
{"formula": "RuIn3", "space_group": "P4_2/mnm", "property": "point defect", "of": {"defect": "In vacancy", "site": ["In", "4c", 0, 0.5, 0]}, "method": {"name": "r²SCAN supercell at one k-point, searched from several starting structures in PBEsol, corrected for its size, and set against HSE06's band edges", "program": "VASP 6.6.1, with our DFT code for the band edges and the permittivity, and pydefect 0.10.1 for the correction", "known_error": "This sort of defect wasn't checked systematically, but donors' levels deeper than 0.1 eV were 0.4 eV from measured ones on average, and anion vacancies' 0.6 eV; formation energies were 0.5 eV off for Schottky and Frenkel pairs, nearly all in halides, and a like calculation of neutral oxygen vacancies was 0.8 eV off."}, "notes": ["The remaining notes are on the crystal's structure and ground state.", "In an intermetallic compound, boride, carbide or silicide of a transition metal, the gap in r²SCAN can be too wide as well as too narrow."], "caution": "Some of these results are doubtful; see the notes after them.", "values": {"stable_charges": null, "transition_levels": null, "formation_energy_with_fermi_level_at_valence_band_top_eV": null, "formation_energy_with_fermi_level_in_mid_gap_eV": null}, "structure": {"cell": {"a": 7.023, "c": 7.298}, "sites": [["Ru", "4f", 0.1561, 0.1561, 0], ["In", "4c", 0, 0.5, 0], ["In", "8j", 0.3449, 0.3449, 0.2636]], "relaxed_in": "r²SCAN", "starting_structure": "a calculated one from the Materials Project"}, "ground_state": {"method": "r²SCAN", "program": "our DFT code", "energy_above_hull_meV_per_atom": 0, "magnetic_order": "none"}, "notes_on_the_results": {"notes": ["A separate search, for the crystal's doping limits, found this defect lower, with a formation energy at the valence-band top of 1.98 eV at a charge of +2, though perhaps on another site. So a stable charge or a level may be missing or wrong here. Each charge that seems stable turns on an energy that this method can't give, so none of the numbers below is settled.", "Charges from +3 to −3 were calculated, in a supercell of 48 atoms whose images lie 9.9 Å apart. There, at one mean-value k-point, away from Γ, VASP relaxed 21 defect structures with PBEsol, and then, with r²SCAN, the best at each charge that the defect held. A relaxation stops, often at its first step in the second functional, once it is predicted to gain under 4 meV more in the first or 8 meV in the second, and that gain is counted. One that runs out of steps may have up to 50 meV left. The size correction (after Kumagai and Oba) uses a static permittivity of 35 to 39 by axis. Of two sites it is on the one that is lowest at a charge of +1, by 0.42 eV in PBEsol. Its other charges were started only there, and on another site its levels may differ.", "The band edges are HSE06's, by our DFT code, 0.6 eV apart. Aligned by the mean electrostatic potential, HSE06's valence-band top lies 0.14 eV below r²SCAN's, and its conduction-band bottom 0.03 eV above r²SCAN's, whose gap is 0.40 eV with the supercell's settings. Unless it is said below, a deep level stays put while those edges move, so its depth changes by that edge's shift.", "As the Fermi level rises through the gap, the defect's charge goes from +3 to +1, then −1, then −3. (+3/+1) isn't settled: at a charge of +2, its electron might trap itself in so polar a crystal, and no distortion that would trap it was calculated. The charge of +1 may not be stable at all, since the state at a charge of +2 may lie lower. (+1/−1) isn't settled: at a charge of 0, not every starting structure settled in the search for a distortion that traps its hole. The charge of +1 may not be stable at all, since the state at a charge of 0 may lie lower. (−1/−3) isn't settled: at a charge of −2, its hole might trap itself in so polar a crystal, and no distortion that would trap it was calculated. Whatever that state's energy, the charges −1 and −3 cross 0.45 eV above the valence-band top and 0.11 eV below the conduction-band bottom. The charge of −1 may not be stable at all, since the state at a charge of −2 may lie lower. At a charge of +1 the hole has a wide orbital made of the band's own states, so that hole's energy is counted from the valence-band top, and moves with it from r²SCAN to HSE06.", "At a charge of +1, its 2 nearest Ru (at first 2.65 Å away) move about 0.1 Å outwards, and its 4 nearest In (at first 3.17 Å away) move about 0.05 Å inwards. At a charge of +3, its 2 nearest Ru (at first 2.65 Å away) move about 0.25 Å outwards, and its 4 nearest In (at first 3.17 Å away) move about 0.1 Å inwards. At a charge of −1, its 2 nearest Ru (at first 2.65 Å away) move about 0.1 Å outwards, and its 4 nearest In (at first 3.17 Å away) move about 0.1 Å inwards. At a charge of −3, its 2 nearest Ru (at first 2.65 Å away) move about 0.15 Å outwards, and its 4 nearest In (at first 3.17 Å away) move about 0.25 Å inwards.", "Formation energy: 2.03 eV with the Fermi level in mid-gap (2.10 eV at the valence-band top and 1.53 eV at the conduction-band bottom), under the conditions of growth that favour the defect most, with a chemical potential, counted from the element at 0 K, of −0.32 eV for In, in equilibrium with elemental Ru. Under the conditions that favour it least, it costs 0.32 eV more.", "This method has missed carriers that trap themselves on low-spin Co in its oxides, so it may miss one on Ru here, and a level near a band edge may in truth be deeper. Not every starting structure settled in the search for a distortion that traps a hole at a charge of −1, so a lower state at a charge of 0 may have been missed.", "These further numbers aren't settled. States at a charge of +2, 0 and −2 aren't counted, since a carrier might trap itself more deeply. If they are counted, then by r²SCAN's own states, at +3, +2, +1, 0, −1, −2 and −3, (+3/+2) lies 0.14 eV inside the valence band, (+2/0) lies 0.04 eV above the valence-band top, (0/−1) lies 0.27 eV above the valence-band top, (−1/−2) lies 0.18 eV below the conduction-band bottom and (−2/−3) lies 0.05 eV below the conduction-band bottom."]}, "run_times": {"this_property": ["Our DFT code, r²SCAN single point (16 atoms, 36 k-points): 10 s on 4 vCPUs (AMD EPYC).", "Our DFT code, HSE06 single point with band energies (16 atoms, 54 k-points, bands at 7 k-points): 4.2 min on 16 vCPUs (AMD EPYC).", "Our DFT code, r²SCAN single point with band energies (16 atoms, 54 k-points, bands at 4 k-points): 9 s on 4 vCPUs (AMD EPYC).", "Our DFT code, r²SCAN DFPT Γ-point phonons, permittivity and Born charges with their ground state (16 atoms, 108 k-points, 108-point k-mesh for the density and further k-points of its own for the field's response): 2.0 min on 16 vCPUs (AMD EPYC).", "pydefect, finite-size charge corrections, 24 runs: 2 to 3 s each on 4 vCPUs, summing to 50 s.", "Its runs, timed or not, include those on the perfect crystal, and any on an element, but not those behind its hull of competing phases."]}}